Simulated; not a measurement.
{"property": "adsorption energy", "adsorbate": "ZrCl4", "adsorbate_name": "zirconium tetrachloride", "adsorbate_formula": "Cl4Zr", "surface": "bare CoSi₂(111), ending in a Si–Co–Si trilayer", "series": ["Adsorption of compounds of Zr on bare CoSi₂(111), ending in a Si–Co–Si trilayer, changing the ligands", "Adsorption of the compounds MCl4 on bare CoSi₂(111), ending in a Si–Co–Si trilayer, changing the central atom M", "Adsorption of ZrCl4 on bare silicides and aluminides, changing the compound"], "definition": "The energy of the slab with one adsorbate, less those of the relaxed clean slab and the free adsorbate, so that a negative one means binding. It has no zero-point, thermal or spin–orbit term.", "method": "Plane-wave PAW DFT, with a dipole correction and Gaussian smearing of 0.2 eV, extrapolated to none. r²SCAN+rVV10 relaxed the slabs at a cutoff of 570 eV with a shifted 3×3 mesh. rev-vdW-DF2 and vdW-DF2 each relaxed the lowest structure and its references again, with no search of its own (so a looser form may be lower in it) and with the slab scaled to its own lattice, at 510 eV (570 for vdW-DF2). The free adsorbate is in a box, at Γ with 0.01 eV of smearing. The DFT code's cutoffs are the middle of a smooth edge, and its single points have its search for lower electronic states. The slab's runs have no spin.", "slab": "The slab was cut from the bulk crystal, with 3 Si–Co–Si trilayers. The lowest is held at the bulk's places. Its cell has 54 Si and 27 Co, and one adsorbate on one side, which is 0.91 per nm².", "search": "The learned potential PET-MAD with D3 and another learned potential proposed poses from 208 starts and 48 further moves. DFT took a few steps in 13 trials, and went on to relax 9. The search was for the whole molecule, and didn't look for its reactions, whose products may lie much lower. Starts were put in contact, so a barrier may lie between the gas and a structure here.", "known_errors": "This sort of face wasn't checked against measurements. On others r²SCAN+rVV10 mostly bound small adsorbates too strongly, with mean errors of 23% for atoms, radicals and CO on bare metals, 31% for other molecules there and 41% on bare conducting compounds. Against the RPA on its own structures, on Cu, Ru, Mo and TiN, r²SCAN+rVV10 bound molecules more strongly by 0.42 eV on average (44%, in 38 cases), and atoms and radicals by 0.45 eV (12%, in 17). rev-vdW-DF2 did so by 21% and 13%. In 70 random cases, two searches that were at least as thorough as this one differed by over 0.05 eV in five (by up to 1.2 eV, or about 50%), and in a sixth only one of them found a minimum with the molecule whole. So a lower structure is missed in a few per cent or more. In 25 cases, 1.3 to 2 times the area moved the energy by 0.02 eV on average (1%), and 0.19 at most. On ten metallic faces two more held layers moved CO's and O's energies by 0.06 eV on average (2%), and by 0.13 at most.", "adsorption_energy_eV": {"r²SCAN+rVV10": -1.25, "rev-vdW-DF2": -0.99, "vdW-DF2": -0.31}, "agreement": "The 3 functionals agree on the sign. They span 0.94 eV, or 75% of r²SCAN+rVV10's value.", "lower_product_from_another_start": {"about": "So in r²SCAN+rVV10 the whole adsorbate is at best metastable. The barrier to this wasn't calculated and may be high, and other products may lie lower.", "binding": "It is split into Cl3Zr (bonded to the surface's Co and Si) and Cl (bonded to the surface's Co and Si). Within the adsorbate 1 Zr–Cl bond opened.", "energy_from_the_same_zero_eV": {"r²SCAN+rVV10": -1.79, "rev-vdW-DF2": -1.37, "vdW-DF2": -0.52}}, "log10_of_the_desorption_rate_per_s": {"about": "Only an estimate, which takes the binding energy for the barrier. Its prefactor of 1e16 per second is assumed, and could be off by two or three powers of ten. Each 0.1 eV of error in the energy is about another, and r²SCAN+rVV10 mostly binds too strongly, so the true rate is probably higher, and may lie outside the range. A reaction may come first.", "150 °C": {"r²SCAN+rVV10": 1, "range_over_the_functionals": [1, 12]}, "300 °C": {"r²SCAN+rVV10": 5, "range_over_the_functionals": [5, 13]}}, "in_r²SCAN+rVV10": {"geometry": {"about": "A bond here is a distance within 0.4 Å of the sum of two covalent radii, or 0.3 Å with H.", "binding": "Its Zr is bonded to 1 Co and 2 Si of the surface; 2 of its Cl are each bonded to 1 Si of the surface.", "bonds_to_the_surface": {"adsorbate Zr (which had bonds to 4 Cl) to surface Co": {"ang": [2.63], "bond_index_ICOBI": [0.51]}, "adsorbate Zr (which had bonds to 4 Cl) to surface Si": {"ang": [3.01, 3.01], "bond_index_ICOBI": [0.23, 0.23]}, "adsorbate Cl (which had bonds to 1 Zr) to surface Si": {"ang": [2.31, 2.31], "bond_index_ICOBI": [0.5, 0.5]}}, "height_of_its_lowest_Cl_over_the_outermost_Si_ang": 2.18, "its_most_changed_bonds_free_and_adsorbed_ang": {"Zr–Cl": [[2.324, 2.564], [2.323, 2.561], [2.323, 2.366], [2.323, 2.346]]}, "largest_move_in_the_slab_but_for_H_ang": {"Co": 0.22}, "shortest_distance_to_its_periodic_images_ang": 6.15}, "parts_of_the_energy_eV": {"straining_the_slab": 0.23, "straining_the_adsorbate": 2.0, "between_its_periodic_images_without_the_slab": 0.01, "joining_the_two_in_those_shapes": -3.49}, "rVV10's_term_within_the_whole_eV": -0.59, "bader_charges_e": {"net_on_the_adsorbate's_atoms": -0.42, "at_its_closest_bonds_before_and_after": {"surface Co": [-1.02, -1.11], "adsorbate Zr (which had bonds to 4 Cl)": [2.35, 2.16], "adsorbate Cl (which had bonds to 1 Zr)": [-0.59, -0.69], "surface Si": [0.41, 0.7]}}, "dipole_of_the_free_adsorbate_debye": 0.01, "work_function_clean_and_covered_eV": [5.33, 5.44], "d_band_centre_of_the_clean_site_from_the_fermi_level_eV": {"Co": -1.27}, "vibrations": {"about": "Harmonic and unscaled. The slab is fixed but for atoms bonded to the adsorbate (unless 6.5 or more times as heavy as their partner), so some modes are partly the slab's. The zero-point change is with all of it fixed. The adsorbed list has only modes with over 12% of their kinetic energy on the adsorbate, so it may lack the Co–Zr, Si–Zr and Si–Cl stretching against the surface, in which mostly the slab's lighter atom moves. Modes against the surface are rough, and those under 100 cm⁻¹ aren't listed.", "free_per_cm": [425, 423, 422, 373, 105, 104, 104], "adsorbed_per_cm": [393, 357, 350, 332, 256, 253, 204, 195, 174, 149, 123, 113, 100], "change_of_zero_point_energy_on_adsorption_eV": 0.01}, "other_relaxed_structures": [{"binding": "Its Zr is bonded to 3 Co and 3 Si of the surface; 3 of its Cl are each bonded to 1 Si of the surface.", "closest_bonds": ["adsorbate Zr (which had bonds to 4 Cl) to surface Si, 2.89 Å", "adsorbate Zr (which had bonds to 4 Cl) to surface Si, 2.89 Å"], "energy_from_the_same_zero_eV": -1.25}, {"binding": "Its Zr is bonded to 1 Co and 3 Si of the surface; 2 of its Cl are each bonded to 1 Si of the surface.", "closest_bonds": ["adsorbate Zr (which had bonds to 4 Cl) to surface Co, 2.60 Å", "adsorbate Zr (which had bonds to 4 Cl) to surface Si, 2.97 Å"], "energy_from_the_same_zero_eV": -1.22}], "structure": {"about": "In Å, from the slab's nearest atom, with z along the outward normal.", "cell_ang": [[11.259, 0.0, 0.0], [-5.629, 9.75, 0.0], [0.0, 0.0, 29.0]], "adsorbate": ["Zr 1.94 0.69 2.20", "Cl 1.94 -1.45 3.22", "Cl 1.93 2.65 3.49", "Cl 4.49 0.48 2.17", "Cl -0.62 0.48 2.17"], "nearest_atoms_of_the_slab": ["Si 0.00 0.00 0.00", "Si 3.88 0.00 0.00", "Co 1.94 1.04 -0.41", "Co -1.82 1.12 -0.80", "Co 5.70 1.12 -0.80", "Si 1.94 3.27 0.09", "Si 1.94 -3.22 0.01", "Si 5.69 3.30 -0.05", "Si -1.82 3.30 -0.05", "Si -3.69 0.02 -0.15"]}}, "as_the_other_functionals_relaxed_it": {"rev-vdW-DF2": {"lattice_longer_by_percent": 0.8, "bond_from_its_Zr_to_Co_ang": 2.63}, "vdW-DF2": {"lattice_longer_by_percent": 3.1, "binding": "Its Zr is bonded to 1 Co of the surface; 1 of its Cl is bonded to 1 Si of the surface.", "bond_from_its_Zr_to_Co_ang": 2.8}}, "orbital_levels_from_the_vacuum_eV": {"about": "An empty level within 1.2 eV of the vacuum is left out.", "r²SCAN+rVV10": {"free_adsorbate": {"highest_filled": -8.67, "lowest_empty": -3.37}}}, "runs_below": "They are those on the slab with its adsorbate, and any that ran out of memory. The references' had like inputs, and are left out with their warnings. The first steps were stopped after six on purpose, which the DFT code can call a failure.", "run_times": ["relaxations with a learned potential, and not DFT (86 atoms): 25 s on one shared H100.", "search for poses with the learned potential PET-MAD-S 1.6.0 and D3 (86 atoms): 1,509 s on 16 vCPUs (AMD EPYC).", "r²SCAN+rVV10 first steps from several poses in the DFT code, 4 runs (86 atoms): 535 to 1,714 s each on 8 vCPUs (AMD EPYC, Intel Xeon).", "r²SCAN+rVV10 relaxation, 7 runs (86 atoms): 208 to 496 s each on 8 vCPUs (AMD EPYC, Intel Xeon).", "r²SCAN+rVV10 forces at displaced structures, for vibrations, in the DFT code (86 atoms): 10,212 s on 8 vCPUs (Intel Xeon).", "r²SCAN+rVV10 single point, 4 runs (86 atoms): 305 to 497 s each on 8 vCPUs (AMD EPYC, Intel Xeon).", "rev-vdW-DF2 relaxation, 2 runs (86 atoms): 234 to 874 s each on 8 vCPUs (AMD EPYC, Intel Xeon).", "rev-vdW-DF2 single point, 2 runs (86 atoms): 68 to 163 s each on 8 vCPUs (AMD EPYC, Intel Xeon).", "vdW-DF2 relaxation, 2 runs (86 atoms): 551 to 851 s each on 8 vCPUs (AMD EPYC, Intel Xeon).", "vdW-DF2 single point, 2 runs (86 atoms): 148 to 358 s each on 8 vCPUs (AMD EPYC, Intel Xeon)."]}